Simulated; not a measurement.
{"property": "hyperfine couplings of a paramagnetic defect, as ESR and ENDOR would see them", "host": "α-Al₂O₃", "formula": "Al2O3", "defect": "Ge on a site of Al", "symbol": "Ge_Al", "charge": 0, "spin_S": "1/2", "method": "Every coupling is calculated by DFT, and not measured, in the plane-wave PAW program VASP 6.6.1 (a patched build), with the tensors as in Szász, Hornos, Marsman and Gali (Phys. Rev. B 88, 075202). Each is under its method's name: the screened hybrid HSE06; DD-PBE0, an unscreened hybrid with a share of 1/ε∞ = 0.322 of exact exchange (with ε∞ from r²SCAN in our DFT code); the meta-GGA r²SCAN; or the GGA PBEsol. With less exact exchange a trapped carrier tends to spread further. The cell has 190 sites, on r²SCAN's lattice from our DFT code, with the Γ point alone, a cutoff of 400 eV and the PAW files Al_GW, Ge_d_GW and O. The starting structure and the spin came from an earlier search over sites, shapes and spins, in r²SCAN and HSE06 in our DFT code. HSE06 relaxed it at that spin, aiming at forces under 0.05 eV/Å. Each method was then made self-consistent at that one structure and spin, from HSE06's orbitals. The contact term includes VASP's perturbative term for the core's polarisation at O, which VASP finds with a GGA's potential in every method. It leaves out the frozen core's polarisation at Al and Ge. The calculation is scalar-relativistic, with no spin–orbit coupling, and so has no g shift and no orbital term. It has no vibrations either. Nuclear spins, moments and abundances are from EasySpin's table, after Stone (IAEA INDC(NDS)-0658 and 0650).", "lab_check": "For nuclei other than transition-metal guests' own, the method passed its check against 73 measured couplings of 45 centres: HSE06's median error in a coupling's size was 7%, with 65 within 30%. DD-PBE0's was 7%, r²SCAN's 10% and PBEsol's 19%. HSE06's median error in 16 measured quadrupole couplings' sizes was 8%, and 58 of 71 centres had the point group of their source's model. Signs weren't checked, and many of the measured values were read from abstracts or from others' tables. Another 8 measured centres have no finished calculation.", "known_error": "In tests in HSE06 on a few centres, the largest coupling of the atom with the most spin changed by up to 7% in a cell twice as large (5 centres, in SiC, AlN, Si₃N₄ and HfO₂), by up to 3% with a higher cutoff and finer grids (9 centres), and by under 1% when relaxed further (10). In the first two of those tests, weaker couplings changed by up to 11% and 6%. All of those were at the Γ point. For five more centres in smaller cells of InGaZnO₄, In₂O₃ and ZnO, three of them at a mean-value point, the higher cutoff and finer grids changed none by over 4%. In narrower gaps the spin reaches further, and the errors are larger: for Se⁺ in Si, in PBEsol, 512 sites on a mesh changed the nearest Si's coupling by about 20%, and a weaker one by over a factor of two. Each PAW file was tested on a few small radicals or free ions, against all-electron X2C in PySCF in the same functional, with the coupling's operator by our own code. Each isotope below has VASP's error in a for the worst test with s-like spin, and for the worst with pure p or d spin, whose a comes from polarisation alone, where there was such a test. Those errors are percentages of the all-electron HSE06 value, and a positive one lies on the side away from zero. With p or d spin, much of r²SCAN's and PBEsol's difference from HSE06 in a is this error in the core's treatment, so b and the atoms' spins compare the functionals more fairly. The field gradients weren't tested in that way. Quadrupole couplings of B, Zn, Ga, Ge and In may be somewhat off. Searching 61 defects again, with three times the random moves, found a lower state at 7 of their 183 stable charges (4%).", "definitions": "Couplings are for H = S·A·I, with the state's whole spin S, and include the sign of the isotope's magnetic moment. The isotropic part a is the contact term. The axial part b is half of the dipolar principal value of largest size, so an axial tensor has a + 2b along its axis and a − b across it. At g = 2, 28.0 MHz splits a line by 1 mT. Vzz is the electric field gradient's principal value of largest size, and η is |Vxx − Vyy|/|Vzz|. In the methods other than HSE06, b and Vzz are from the principal values whose axes lie nearest to HSE06's. An atom's spin is the net spin, in electrons, of all the space that is nearer to it than to any other atom, so a vacancy's is shared among its neighbours. The parts by angular momentum are those within its PAW sphere, which misses much of a diffuse orbital and can take in some of a neighbour's. Places are in Å from the defect's middle. They and the axes are in the Cartesian frame of the primitive cell below. A small v is a vacancy.", "notes": ["In the search this charge was never the lowest, at any Fermi level in the gap, so it would be seen only out of equilibrium, as after light or irradiation.", "The quadrupole coupling of Al may be somewhat too small, through its PAW file."], "structure_in_HSE06": {"in_words": "One Ge lies on a 6-fold site of Al, with 6 O at 1.97 to 2.12 Å.", "atoms_as_element_x_y_z_spin": ["Ge 0.00 0.00 0.00 0.39", "O 1.00 -1.51 0.76 0.12", "O -1.81 -0.11 0.76 0.12", "O 0.81 1.63 0.76 0.12", "O 1.51 -0.03 -1.49 0.06", "O -0.78 -1.29 -1.49 0.06", "O -0.73 1.32 -1.49 0.06"]}, "spin_on_all_atoms_by_element": {"HSE06": {"Al": 0.02, "Ge": 0.39, "O": 0.59}, "DD-PBE0": {"Al": 0.01, "Ge": 0.39, "O": 0.59}, "r²SCAN": {"Al": 0.01, "Ge": 0.39, "O": 0.59}, "PBEsol": {"Al": 0.03, "Ge": 0.36, "O": 0.61}}, "isotopes": {"⁷³Ge": {"I": "9/2", "γ/2π_MHz/T": -1.49, "Q_barn": -0.19, "natural_abundance_percent": 7.73, "tests_on_radicals": {"with s-like spin": {"all_electron_a_in_HSE06_MHz": -209, "VASP's_error_percent": {"HSE06": -3, "r²SCAN": -4, "PBEsol": 0}}, "with pure p spin": {"all_electron_a_in_HSE06_MHz": -60.2, "VASP's_error_percent": {"HSE06": -12, "r²SCAN": -18, "PBEsol": 1}}, "VASP's_error_in_b_in_HSE06_percent": -1}}, "¹⁷O": {"I": "5/2", "γ/2π_MHz/T": -5.774, "Q_barn": -0.0256, "natural_abundance_percent": 0.038, "tests_on_radicals": {"with s-like spin": {"all_electron_a_in_HSE06_MHz": -275, "VASP's_error_percent": {"HSE06": 3, "r²SCAN": 15, "PBEsol": 6}}, "with pure p spin": {"all_electron_a_in_HSE06_MHz": -58.8, "VASP's_error_percent": {"HSE06": 5, "r²SCAN": 69, "PBEsol": 19}}, "VASP's_error_in_b_in_HSE06_percent": 2}}, "²⁷Al": {"I": "5/2", "γ/2π_MHz/T": 11.103, "Q_barn": 0.1466, "natural_abundance_percent": 100.0, "tests_on_radicals": {"with s-like spin": {"all_electron_a_in_HSE06_MHz": 640, "VASP's_error_percent": {"HSE06": -1, "r²SCAN": -5, "PBEsol": 0}}, "with pure p spin": {"all_electron_a_in_HSE06_MHz": -118, "VASP's_error_percent": {"HSE06": 4, "r²SCAN": 11, "PBEsol": -4}}, "VASP's_error_in_b_in_HSE06_percent": 0}}}, "about_the_shells": "No symmetry was imposed on the runs. The approximate point group has those of the crystal's operations that keep the nearby atoms within 0.07 Å (0.2 Å in a flexible network, if its bonds match), and the main spins and their couplings within 15%, in HSE06 or on a mesh if one was run. Spins and tensors are averaged over it, since the supercell and its k-point often have less symmetry than the defect. Where they split like nuclei by more than that, the group found is too low. A shell is the nuclei of one element that lie about as far from the defect's middle and whose principal values match within about 5% of the largest, by symmetry or by chance. Its values are their mean, and its place, neighbours and axis are those of one of them. Only the defect's own atoms, those with the most spin and the most strongly coupled are given, and none that lies nearly as close to the defect's image in the next cell. The values are for one frozen structure, whose spin can be gathered on fewer atoms than ESR finds. A real centre that hops or tunnels between like distortions shows their average, and one on another of the host's sites may differ.", "approximate_point_group": "C3", "shells": [{"nucleus": "⁷³Ge", "count": 1, "role": "the defect's own and the one with the most spin in HSE06", "place_Å": "0.00 0.00 0.00", "neighbours": "6 O at 1.97 to 2.12 Å", "spin_on_each_atom": {"HSE06": 0.391, "DD-PBE0": 0.395, "r²SCAN": 0.389, "PBEsol": 0.362}, "spin_in_its_sphere_in_HSE06": {"s": 0.429, "p": -0.004, "d": -0.001}, "isotropic_a_MHz": {"HSE06": -1635, "DD-PBE0": -1680, "r²SCAN": -1591, "PBEsol": -1468}, "axial_b_MHz": {"HSE06": -0.53, "DD-PBE0": -0.59, "r²SCAN": -0.62, "PBEsol": -0.3}, "principal_values_in_HSE06_MHz": [-1637, -1635, -1635], "quadrupole_coupling_eQVzz/h_MHz": {"HSE06": -13.2, "DD-PBE0": -13.5, "r²SCAN": -11.9, "PBEsol": -12.2}, "η_in_HSE06": 0.0}, {"nucleus": "¹⁷O", "count": 3, "place_Å": "1.00 -1.51 0.76", "from_the_nearest_atom_with_the_most_spin_Å": 1.97, "neighbours": "3 Al at 1.84 to 1.96 Å and 1 Ge at 1.97 Å", "spin_on_each_atom": {"HSE06": 0.122, "DD-PBE0": 0.123, "r²SCAN": 0.123, "PBEsol": 0.12}, "spin_in_its_sphere_in_HSE06": {"s": 0.015, "p": 0.096}, "isotropic_a_MHz": {"HSE06": -137, "DD-PBE0": -141, "r²SCAN": -140, "PBEsol": -122}, "core's_part_of_a_in_HSE06_MHz": 14.9, "axial_b_MHz": {"HSE06": -20.5, "DD-PBE0": -20.9, "r²SCAN": -20.6, "PBEsol": -19.1}, "principal_values_in_HSE06_MHz": [-177, -116, -116], "axis_of_b_in_HSE06": "-0.55 0.80 -0.24", "quadrupole_coupling_eQVzz/h_MHz": {"HSE06": 2.58, "DD-PBE0": 2.58, "r²SCAN": 2.51, "PBEsol": 2.46}, "η_in_HSE06": 0.69}, {"nucleus": "¹⁷O", "count": 3, "place_Å": "-0.78 -1.29 -1.49", "from_the_nearest_atom_with_the_most_spin_Å": 2.12, "neighbours": "3 Al at 1.85 to 1.97 Å and 1 Ge at 2.12 Å", "spin_on_each_atom": {"HSE06": 0.061, "DD-PBE0": 0.061, "r²SCAN": 0.06, "PBEsol": 0.064}, "spin_in_its_sphere_in_HSE06": {"s": 0.006, "p": 0.046}, "isotropic_a_MHz": {"HSE06": -54.0, "DD-PBE0": -55.2, "r²SCAN": -55.8, "PBEsol": -50.0}, "core's_part_of_a_in_HSE06_MHz": 7.43, "axial_b_MHz": {"HSE06": -10.1, "DD-PBE0": -10.2, "r²SCAN": -10.0, "PBEsol": -9.97}, "principal_values_in_HSE06_MHz": [-74.2, -43.9, -43.9], "axis_of_b_in_HSE06": "0.43 0.47 0.77", "quadrupole_coupling_eQVzz/h_MHz": {"HSE06": 2.35, "DD-PBE0": 2.36, "r²SCAN": 2.25, "PBEsol": 2.19}, "η_in_HSE06": 0.5}, {"nucleus": "¹⁷O", "count": 3, "place_Å": "-3.87 -1.40 0.73", "from_the_nearest_atom_with_the_most_spin_Å": 4.18, "neighbours": "4 Al at 1.84 to 1.99 Å", "spin_on_each_atom": {"HSE06": 0.005, "DD-PBE0": 0.005, "r²SCAN": 0.006, "PBEsol": 0.006}, "spin_in_its_sphere_in_HSE06": {"s": 0.001, "p": 0.003}, "isotropic_a_MHz": {"HSE06": -5.81, "DD-PBE0": -5.58, "r²SCAN": -6.53, "PBEsol": -7.09}, "core's_part_of_a_in_HSE06_MHz": 0.48, "axial_b_MHz": {"HSE06": -0.83, "DD-PBE0": -0.81, "r²SCAN": -0.89, "PBEsol": -0.92}, "principal_values_in_HSE06_MHz": [-7.46, -5.01, -4.95], "axis_of_b_in_HSE06": "0.79 0.59 0.17", "quadrupole_coupling_eQVzz/h_MHz": {"HSE06": 2.21, "DD-PBE0": 2.21, "r²SCAN": 2.09, "PBEsol": 2.06}, "η_in_HSE06": 0.76}, {"nucleus": "²⁷Al", "count": 3, "place_Å": "0.00 -2.76 -2.29", "from_the_nearest_atom_with_the_most_spin_Å": 3.59, "neighbours": "6 O at 1.85 to 1.97 Å", "spin_on_each_atom": {"HSE06": 0.002, "DD-PBE0": 0.002, "r²SCAN": 0.002, "PBEsol": 0.003}, "spin_in_its_sphere_in_HSE06": {"s": 0.001, "p": 0.001, "d": 0.001}, "isotropic_a_MHz": {"HSE06": 5.54, "DD-PBE0": 5.06, "r²SCAN": 5.62, "PBEsol": 7.41}, "axial_b_MHz": {"HSE06": 0.56, "DD-PBE0": 0.56, "r²SCAN": 0.54, "PBEsol": 0.57}, "principal_values_in_HSE06_MHz": [6.67, 5.18, 4.77], "axis_of_b_in_HSE06": "-0.55 0.77 0.32", "quadrupole_coupling_eQVzz/h_MHz": {"HSE06": 2.28, "DD-PBE0": 2.31, "r²SCAN": 2.15, "PBEsol": 2.15}, "η_in_HSE06": 0.67}, {"nucleus": "²⁷Al", "count": 3, "place_Å": "-2.41 -1.39 -0.60", "from_the_nearest_atom_with_the_most_spin_Å": 2.85, "neighbours": "6 O at 1.84 to 1.98 Å", "spin_on_each_atom": {"HSE06": -0.001, "DD-PBE0": -0.002, "r²SCAN": -0.001, "PBEsol": -0.001}, "spin_in_its_sphere_in_HSE06": {"p": -0.001}, "isotropic_a_MHz": {"HSE06": -4.32, "DD-PBE0": -4.51, "r²SCAN": -4.25, "PBEsol": -3.85}, "axial_b_MHz": {"HSE06": 0.46, "DD-PBE0": 0.47, "r²SCAN": 0.45, "PBEsol": 0.43}, "principal_values_in_HSE06_MHz": [-4.9, -4.65, -3.4], "axis_of_b_in_HSE06": "0.85 0.47 0.25", "quadrupole_coupling_eQVzz/h_MHz": {"HSE06": 1.95, "DD-PBE0": 1.97, "r²SCAN": 1.84, "PBEsol": 1.84}, "η_in_HSE06": 0.76}, {"nucleus": "²⁷Al", "count": 3, "place_Å": "2.39 -1.40 2.07", "from_the_nearest_atom_with_the_most_spin_Å": 3.46, "neighbours": "6 O at 1.84 to 1.99 Å", "spin_on_each_atom": {"HSE06": 0.002, "DD-PBE0": 0.002, "r²SCAN": 0.002, "PBEsol": 0.002}, "spin_in_its_sphere_in_HSE06": {"p": 0.001, "d": 0.001}, "isotropic_a_MHz": {"HSE06": 3.2, "DD-PBE0": 2.73, "r²SCAN": 3.32, "PBEsol": 5.06}, "axial_b_MHz": {"HSE06": 0.73, "DD-PBE0": 0.73, "r²SCAN": 0.71, "PBEsol": 0.73}, "principal_values_in_HSE06_MHz": [4.67, 2.66, 2.28], "axis_of_b_in_HSE06": "0.71 0.12 0.69", "quadrupole_coupling_eQVzz/h_MHz": {"HSE06": -3.19, "DD-PBE0": -3.23, "r²SCAN": -3.07, "PBEsol": -3.07}, "η_in_HSE06": 0.7}, {"nucleus": "²⁷Al", "count": 1, "place_Å": "0.00 0.00 -2.75", "from_the_nearest_atom_with_the_most_spin_Å": 2.75, "neighbours": "6 O at 1.86 to 1.97 Å", "spin_on_each_atom": {"HSE06": -0.001, "DD-PBE0": -0.001, "r²SCAN": -0.001, "PBEsol": -0.001}, "spin_in_its_sphere_in_HSE06": {"p": -0.001}, "isotropic_a_MHz": {"HSE06": -3.0, "DD-PBE0": -2.93, "r²SCAN": -3.33, "PBEsol": -3.51}, "axial_b_MHz": {"HSE06": 0.58, "DD-PBE0": 0.59, "r²SCAN": 0.56, "PBEsol": 0.56}, "principal_values_in_HSE06_MHz": [-3.58, -3.58, -1.84], "axis_of_b_in_HSE06": "0.00 0.00 1.00", "quadrupole_coupling_eQVzz/h_MHz": {"HSE06": 2.35, "DD-PBE0": 2.37, "r²SCAN": 2.24, "PBEsol": 2.24}, "η_in_HSE06": 0.0}], "agreement_between_methods": {"about": "Each is against HSE06. The overlap is 1 − Σ|s − s′|/Σ(|s| + |s′|) over all atoms, and is 1 where their spins are the same. The counts and the mean are over the shells above that have a principal value of 5 MHz or more in HSE06, and the mean is of the changes' sizes, in the principal value whose axis lies nearest to that of HSE06's largest.", "DD-PBE0": {"overlap_of_the_atoms'_spins": 0.99, "shells_with_the_same_sign_of_a": "5 of 5", "same_strongest_shell": true, "mean_change_in_the_largest_principal_value_percent": 4}, "r²SCAN": {"overlap_of_the_atoms'_spins": 0.99, "shells_with_the_same_sign_of_a": "5 of 5", "same_strongest_shell": true, "mean_change_in_the_largest_principal_value_percent": 4}, "PBEsol": {"overlap_of_the_atoms'_spins": 0.96, "shells_with_the_same_sign_of_a": "5 of 5", "same_strongest_shell": true, "mean_change_in_the_largest_principal_value_percent": 15}}, "host_crystal": {"space_group": "R-3c", "primitive_cell_Å": ["-4.7596 0.0000 0.0000", "2.3798 -4.1219 0.0000", "-2.3798 1.3740 4.3321"], "supercell_matrix": [[-2, -3, -1], [0, 2, -1], [3, 0, -1]], "nearest_image_Å": 12.7}, "run_times": ["a rough start in PBEsol or PBEsol+U, an HSE06 relaxation, and the couplings in HSE06 and then in the three other methods, in VASP (190 atoms): 4,841 s on 16 vCPUs (AMD EPYC)."]}